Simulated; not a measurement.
{"formula": "V5W2Ir", "space_group": "I4/mmm", "property": "relaxed structure and formation energy", "method": {"name": "r²SCAN", "program": "dft", "known_error": "On alloys and other crystals with few anions or none in our tests, it missed measured formation enthalpies by 0.05 eV per atom and volumes by 1.5% on average. Its competing phases and elements may have used any of our builds. Put on one zero, their energies agreed within 0.13 meV per atom in nine of ten, but about one magnetic run in fifty ended in another state."}, "notes": ["A learned potential took the relaxation's first steps, and DFT finished it. No distortion of lower symmetry was looked for, except any that an order of spins or orbitals brings, so the crystal may be unstable against one.", "The values with spin–orbit coupling rest on a further run, with no atom moved. All the others leave it out.", "The hull is built from a list of measured and predicted phases of these elements, in the same method. Most of those were relaxed by a learned potential and then loosely by DFT, which in a few left the potential's cell as it was.", "In our tests the cohesive energies of 22 transition metals missed by 0.4 eV per atom on average, and a compound carries its elements' errors in proportion.", "The states at the Fermi level are averaged over about 0.1 eV.", "A label such as V1 counts that element's sites, in the structure's order.", "The formation energy is relative to bcc V, bcc W and fcc Ir.", "Our list of phases has no other structure of this formula, so none was compared."], "structure": {"cell": {"a": 6.051, "c": 6.062}, "sites": [["V", "2a", 0, 0, 0], ["V", "8f", 0.25, 0.25, 0.25], ["W", "4c", 0, 0.5, 0], ["Ir", "2b", 0, 0, 0.5]], "relaxed_in": "r²SCAN", "before_relaxation": {"source": "a calculated one from the Alexandria database", "space_group": "I4/mmm", "cell": {"a": 6.083, "c": 6.102}, "sites": [["V", "2a", 0, 0, 0], ["V", "8f", 0.25, 0.25, 0.25], ["W", "4c", 0, 0.5, 0], ["Ir", "2b", 0, 0, 0.5]]}}, "values": {"formation_energy_eV_per_atom": -0.294, "energy_above_hull_meV_per_atom": 31, "cohesive_energy_eV_per_atom": 6.1, "band_gap_eV": 0.0, "states_at_fermi_level_per_eV_per_atom": 0.41, "unenhanced_sommerfeld_coefficient_mJ_per_K2_per_mol_of_atoms": 0.97, "density_g_per_cm3": 12.19, "volume_Å3_per_atom": 13.88, "magnetic_order": "none", "formation_energy_with_spin_orbit_eV_per_atom": -0.289, "band_gap_with_spin_orbit_eV": 0.0, "states_at_fermi_level_with_spin_orbit_per_eV_per_atom": 0.42, "dimensions_of_bonding": 3, "is_polar": false, "nearest_neighbours_Å": {"V–Ir": 2.62, "V–V": 2.62, "V–W": 2.62}, "neighbours": {"V1": "8 V at 2.62 Å, 4 W at 3.03 Å and 2 Ir at 3.03 Å", "V2": "8 V (2 at 2.62 and 6 at 3.03 Å), 2 Ir at 2.62 Å and 4 W at 2.62 Å", "W": "10 V (8 at 2.62 and 2 at 3.03 Å), 2 Ir at 3.03 Å and 2 W at 3.03 Å", "Ir": "10 V (8 at 2.62 and 2 at 3.03 Å) and 4 W at 3.03 Å"}, "lowest_mixture_of_other_formulas": [{"formula": "V3Ir", "space_group": "Pm-3n", "share_of_atoms": 0.45, "formation_energy_eV_per_atom": -0.563, "structure_is_from": "the Materials Project"}, {"formula": "V4W5", "space_group": "C2/m", "share_of_atoms": 0.45, "formation_energy_eV_per_atom": -0.09, "structure_is_from": "OQMD"}, {"formula": "V7Ir", "space_group": "I4/mmm", "share_of_atoms": 0.1, "formation_energy_eV_per_atom": -0.31, "structure_is_from": "Alexandria"}], "energy_above_that_mixture_meV_per_atom": 31}, "notes_on_the_results": {"notes": ["No lower state came from starting with parallel or opposed spins."]}, "run_times": {"relaxation_and_ground_state": ["The learned potential PET-OMat, first guess at the structure, which DFT may not use (8 atoms): 10 s on 4 vCPUs (AMD EPYC).", "r²SCAN single point, 13 runs: from 7 s (8 atoms, 256 k-points, light settings) to 32 s (16 atoms, 128 k-points, spin-polarised, light settings) on 4 vCPUs (AMD EPYC), summing to 3.6 min.", "r²SCAN single point (16 atoms, 128 k-points, spin-polarised, light settings): 13 s on 16 vCPUs (AMD EPYC).", "r²SCAN relaxation (8 atoms, 7×7×7 k-mesh, 5 steps): 13 s on 4 vCPUs (AMD EPYC).", "r²SCAN single point with band energies (8 atoms, 8×8×8 k-mesh, bands at 197 k-points): 15 s on 4 vCPUs (AMD EPYC).", "r²SCAN single point with density of states (8 atoms, 6×6×6 k-mesh, 12×12×12 k-mesh for the density of states): 11 s on 4 vCPUs (AMD EPYC).", "r²SCAN+SOC single point with density of states (8 atoms, 6×6×6 k-mesh, 12×12×12 k-mesh for the density of states): 18 s on 16 vCPUs (AMD EPYC).", "Together these used 26 vCPU-minutes."]}}